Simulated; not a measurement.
{"formula": "KNaBi2Cl8", "space_group": "P2/m", "property": "refractive index and optical absorption", "method": {"name": "r²SCAN+rVV10 by independent particles, moved to HSE06's gap, without excitons, local fields, phonons or spin–orbit coupling", "program": "dft", "known_error": "In our tests on 54 crystals with direct gaps over 1.2 eV, it missed the refractive index measured below the gap by 3% on average, while Abbe numbers were about a quarter too high, and absorption near the edge was often only half the measured."}, "notes": ["If p, d or f levels of Bi form a band edge, spin–orbit coupling mixes them, which can brighten a weak or forbidden transition, though not one that parity forbids, and can shrink the spread between polarisations.", "The onsets share the error of HSE06's gap. In our tests on 56 compounds of Tl, Pb or Bi, HSE06 without spin–orbit coupling missed the measured gap by 0.5 eV on average, and was usually too wide.", "Coordinates of k are in the reciprocal axes of the conventional cell.", "The remaining notes are on the crystal's structure and ground state.", "Without spin–orbit coupling, the gap in r²SCAN+rVV10 of a compound of Pb, Bi or Po can be far wider than the real one, as it is in PbTe and Bi₂Te₃.", "With spin–orbit coupling a gap in r²SCAN+rVV10 is usually too narrow, so it needn't be nearer the real one than the gap without."], "caution": "Some of these results are doubtful; see the notes after them.", "values": {"refractive_index_at_long_wavelengths": 1.91, "electronic_permittivity": 3.65, "refractive_index_at_589_nm": 1.98, "refractive_index_at_589_nm_by_polarisation": {"at 35° from a": 1.9, "along b": 2.01, "at 39° from c": 2.02}, "birefringence_at_long_wavelengths": 0.103, "birefringence_at_589_nm": 0.118, "abbe_number": 19, "onset_of_direct_absorption_at_1_per_μm_eV": 3.76, "onset_above_band_gap_eV": 0.41, "onset_of_direct_absorption_at_10_per_μm_eV": 4.99, "direct_absorption_at_589_nm_per_μm": 0, "efficiency_of_an_ideal_solar_cell_0.5_μm_thick_by_direct_absorption_percent": 0.3}, "structure": {"cell": {"a": 6.439, "b": 8.377, "c": 6.637, "beta": 93.24}, "sites": [["K", "1a", 0, 0, 0], ["Na", "1b", 0, 0.5, 0], ["Bi", "2l", 0.5, 0.2562, 0.5], ["Cl", "2m", 0.2668, 0, 0.6291], ["Cl", "2n", 0.2608, 0.5, 0.6454], ["Cl", "4o", 0.2628, 0.2706, 0.1592]], "relaxed_in": "r²SCAN+rVV10", "starting_structure": "a calculated one from the Alexandria database"}, "ground_state": {"method": "r²SCAN+rVV10", "program": "dft", "energy_above_hull_meV_per_atom": 54, "magnetic_order": "none"}, "notes_on_the_results": {"notes": ["Every transition is moved up by 0.54 eV, which makes the least direct gap 3.38 eV, as in HSE06. The band gap in HSE06 is 3.35 eV, and without phonons nothing is absorbed between the two.", "The transition across r²SCAN+rVV10's least direct gap, at the zone-boundary point k = (0.5, 0, 0), is forbidden or nearly so: its Kane energy 2|p|²/m is under 0.01 eV. The first transition at that point whose mean Kane energy is 1 eV or more lies 1.80 eV higher.", "Direct absorption that is under 1 per μm, but can still matter in a thick piece, begins at the least direct gap of 3.38 eV.", "Some polarisation reaches 1 per μm at 3.74 eV, and at 4.13 eV all of them do, a spread of 0.38 eV. The first polarisation lies at 39° from c and the last along b, 90° apart.", "Up to 10 eV, the mean ε₂, smoothed by 0.1 eV, has peaks of 7.7 at 5.8 eV and 6.6 at 6.9 eV.", "Spin–orbit coupling, which is left out, narrows the least direct gap by 0.61 eV, and may move the onsets by as much. A solar cell's efficiency could be far from this one."]}, "run_times": {"this_property": ["HSE06 single point with band energies (12 atoms, 36 k-points, bands at 6 k-points): 19 s on 16 vCPUs (Intel Xeon).", "r²SCAN+rVV10 single point with independent-particle optics (12 atoms, 60 k-points, 115 bands, k·p interpolation between the k-points): 1.8 min on 4 vCPUs (Intel Xeon).", "r²SCAN+rVV10 single point with independent-particle optics (12 atoms, 60 k-points, 1 k-point for the optics, 27 empty bands): 51 s on 4 vCPUs (Intel Xeon).", "Together these used 16 vCPU-minutes."]}}